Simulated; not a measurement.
{"formula": "BaPd2Au", "space_group": "R-3m", "property": "Mössbauer parameters", "of": {"nucleus": "197Au"}, "method": {"name": "r²SCAN", "program": "dft", "known_error": "Those of linear gold(I) were 11 to 38% too small, and those of square-planar gold(III) up to 1.9 mm/s off, most of all where the measured one is near zero."}, "notes": ["Spin–orbit coupling is left out, which can move the gradients at and beside Au. In our tests it moved some heavy elements' by next to nothing, and Bi's in Bi₂Se₃ by over half.", "The line was fitted to shifts from −1.47 to +2.45 mm/s, so one outside that range may be further off."], "structure": {"cell": {"a": 5.714, "c": 27.1}, "sites": [["Ba", "3a", 0, 0, 0], ["Ba", "6c", 0, 0, 0.1371], ["Pd", "18h", 0.166, 0.834, 0.2506], ["Au", "3b", 0, 0, 0.5], ["Au", "6c", 0, 0, 0.3327]], "relaxed_in": "r²SCAN", "starting_structure": "a guess, made by putting other elements into another crystal's structure, and relaxing or resizing it with learned potentials"}, "values": {"sites": {"Au1": {"isomer_shift_mm_per_s": null, "quadrupole_splitting_mm_per_s": -4.0, "Vzz_1e21_V_per_m2": -37.7, "asymmetry": 0, "Vzz_axis": "along c"}, "Au2": {"isomer_shift_mm_per_s": null, "quadrupole_splitting_mm_per_s": -3.06, "Vzz_1e21_V_per_m2": -28.8, "asymmetry": 0, "Vzz_axis": "along c"}}}, "ground_state": {"method": "r²SCAN", "program": "dft", "energy_above_hull_meV_per_atom": 0, "magnetic_order": "none"}, "notes_on_the_results": {"notes": ["The parameters are for atoms at rest. Velocities are for the γ ray of 77.3 keV. The splitting has the sign of eQVzz, for the ground level's tabulated quadrupole moment Q of +547 mb (Stone, IAEA, INDC(NDS)-0833, 2021). A site's number counts its element's sites in the structure's order.", "At Au1 the isomer shift comes out as +4.30 mm/s.", "At Au2 the isomer shift comes out as +3.61 mm/s.", "By Löwdin's projections in the DFT code, Au1's d orbitals hold 9.66 electrons, and dxy + dx²−y² − (dxz + dyz)/2 − dz² is +0.03, with z along the axis of Vzz; Au2's d orbitals hold 9.71 electrons, and dxy + dx²−y² − (dxz + dyz)/2 − dz² is +0.04, with z along the axis of Vzz. These counts move charge from anions to cations, so they compare only between sites with like neighbours, and to about 0.03 electron. A positive imbalance makes Vzz more positive, but uneven p orbitals, which aren't counted, often outweigh it.", "The isomer shift is against a source in Pt, from the density at the nucleus by a straight line that is fitted to the measured shifts of 12 sites. It misses those by nearly a fifth of their range, so the shift isn't given as a value."]}, "run_times": {"this_property": ["r²SCAN single point with electric field gradients (12 atoms, 864 k-points): 76 s on 4 vCPUs (Intel Xeon).", "r²SCAN single point with electric field gradients on a coarser k-mesh as a check (12 atoms, 392 k-points): 46 s on 4 vCPUs (Intel Xeon).", "r²SCAN single point (12 atoms, 392 k-points): 44 s on 4 vCPUs (AMD EPYC).", "Together these used 11 vCPU-minutes."]}}